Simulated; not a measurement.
{"property": "adsorption energy beyond DFT", "adsorbate": "RuCp2", "adsorbate_name": "bis(cyclopentadienyl)ruthenium", "adsorbate_formula": "C10H10Ru", "surface": "bare Mo(110)", "series": ["Adsorption of compounds of Ru on bare Mo(110), changing the ligands", "Adsorption of the compounds MCp2 on bare Mo(110), changing the central atom M", "Adsorption of RuCp2 on the close-packed faces of bare metals, changing the metal", "Adsorption of RuCp2 on the metals, nitrides and oxides that meet in selective deposition, changing the surface"], "definition": "The energy of the slab with one adsorbate, less those of the relaxed clean slab and the free adsorbate, so that a negative one means binding. It has no zero-point, thermal or spin–orbit term.", "slab": "The slab was cut from the bulk crystal, with 4 atomic layers. The lowest 2 are held at the bulk's places. Its cell has 64 Mo, and one adsorbate on one side, which is 0.89 per nm².", "structures": "A value beyond DFT is from single points on r²SCAN+rVV10's lattice and structures, and not at its own minimum. The structure with the adsorbate is the lowest found in which it stays whole, from poses that learned potentials proposed. Its Ru is bonded to 4 Mo of the surface; 2 of its C are each bonded to 1 Mo of the surface; 2 of its C are each bonded to 2 Mo of the surface; 1 of its C is bonded to 3 Mo of the surface. Within the adsorbate 4 Ru–C bonds opened.", "methods": {"RPA": "Exact exchange and the RPA's correlation on PBEsol's orbitals, with PAW, cutoffs of 570 eV for the orbitals and 200 eV for the response, and the DFT code's own corrections for that cutoff and for the mesh. It takes the whole slab, without spin, in a cell 24 Å high, with a shifted 2×2 mesh, and the free adsorbate in a box. The slab has Fermi–Dirac smearing of 0.1 eV.", "the functionals": "Plane-wave PAW DFT, with a dipole correction and Gaussian smearing of 0.2 eV, extrapolated to none. r²SCAN+rVV10 relaxed the slabs at a cutoff of 570 eV with a Γ-centred 3×3 mesh. rev-vdW-DF2 and vdW-DF2 each relaxed the lowest structure and its references again, with no search of its own (so a looser form may be lower in it) and with the slab scaled to its own lattice, at 510 eV (570 for vdW-DF2). The free adsorbate is in a box, at Γ with 0.01 eV of smearing, relaxed from a conformer that the learned potential OrbMol chose. The DFT code's cutoffs are the middle of a smooth edge, and its single points have its search for lower electronic states. The slab's runs have no spin, and that with the adsorbate was tested for a magnetic state."}, "known_errors": {"beyond DFT": "This sort of face and adsorbate is unchecked against measurements. Against 16 measured energies of NH₃ and small organic molecules on Cu, Ag, Au and Pt, RPA erred by 0.12 eV (18%) on average, and missed our marks for changes between like cases; r²SCAN+rVV10 erred by 0.22 eV (31%) in the same cases. In tests of convergence alone, a finer mesh or a higher response cutoff moved the RPA by 0.01 eV (1%) on average.", "the functionals": "Against 16 measured energies of NH₃ and small organic molecules on Cu, Ag, Au and Pt, r²SCAN+rVV10 failed our check. It missed them by 0.22 eV on average (31% of their mean), always binding too strongly, and changes between like cases by 0.22 eV (42%). The other methods' errors in the energies were 11% in rev-vdW-DF2, 34% in vdW-DF2 and 55% in RPBE (4 cases). None of those adsorbates had Ru. Against the RPA on its own structures, on Cu, Ru, Mo and TiN, r²SCAN+rVV10 bound molecules more strongly by 0.42 eV on average (44%, in 38 cases), and atoms and radicals by 0.45 eV (12%, in 17). rev-vdW-DF2 did so by 21% and 13%. In 70 random cases, two searches that were at least as thorough as this one differed by over 0.05 eV in five (by up to 1.2 eV, or about 50%), and in a sixth only one of them found a minimum with the molecule whole. So a lower structure is missed in a few per cent or more. In 25 cases, 1.3 to 2 times the area moved the energy by 0.02 eV on average (1%), and 0.19 at most. On ten metallic faces two more held layers moved CO's and O's energies by 0.06 eV on average (2%), and by 0.13 at most."}, "notes": ["A ligand has slipped or loosened, so that 6 of the molecule's 10 Ru–C bonds are still near a normal length."], "doubts": ["Some of these results are doubtful; see the notes after them."], "adsorption_energy_eV": {"RPA": -3.2, "r²SCAN+rVV10": -3.93, "rev-vdW-DF2": -3.57}, "agreement": "All the methods agree on the sign.", "structure": {"about": "In Å, from the slab's nearest atom, with z along the outward normal.", "cell_ang": [[10.891, 0.0, 0.0], [-3.63, 10.268, 0.0], [0.0, 0.0, 28.0]], "adsorbate": ["Ru 4.42 -1.21 1.94", "C 4.38 -1.99 4.13", "C 5.15 -0.79 4.12", "C 6.27 -0.99 3.28", "C 6.18 -2.32 2.74", "C 5.01 -2.94 3.31", "H 3.46 -2.15 4.67", "H 4.92 0.13 4.65", "H 7.05 -0.28 3.07", "H 7.00 -2.86 2.23", "H 4.70 -3.96 3.13", "C 2.07 1.36 1.96", "C 2.39 -0.12 2.25", "C 1.08 -0.82 1.92", "C -0.01 0.13 2.14", "C 0.55 1.47 1.92", "H 2.63 2.06 2.57", "H 2.64 -0.23 3.31", "H 0.96 -1.85 2.30", "H -0.88 -0.05 2.76", "H 0.06 2.31 2.42"], "nearest_atoms_of_the_slab": ["Mo 0.00 0.00 0.00", "Mo 2.82 0.09 0.11", "Mo 1.86 2.54 0.02", "Mo 6.37 -2.51 0.05", "Mo 0.98 -2.53 0.00", "Mo 3.63 -2.61 0.02", "Mo 5.51 0.11 0.02", "Mo -0.87 2.61 -0.01", "Mo 9.07 -2.53 -0.09", "Mo 7.26 -5.10 -0.06", "Mo 8.19 0.07 -0.05", "Mo 4.61 2.62 -0.07", "Mo 4.57 -5.13 -0.05"]}, "notes_on_the_results": {"doubts": ["It counts as whole, but has 4 Ru–C bonds stretched by over 18%, and so has gone part of the way to a reaction."]}, "run_times": ["the RPA on PBEsol's orbitals, in the DFT code, 2 runs (64 to 85 atoms): 235 to 270 s each on one H100.", "the RPA on PBEsol's orbitals, for the free adsorbate, in the DFT code (21 atoms): 56 s on one H200."]}